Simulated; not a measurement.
{"step": "SiBrCH3* → SiCH3* + Br*", "face": "Mo₅Si₃(110)", "about": "Part of a network of reactions for the thermal atomic layer deposition of Mo5Si3 on itself. The slab was cut from the crystal at rev-vdW-DF2's lattice (a = 9.661, c = 4.905 Å), and is 6.8 Å thick, with its lowest 39% of atoms held and Si outermost. In rev-vdW-DF2 it had the lowest surface energy of 18 endings of 3 low-index faces that aren't polar, each in its smallest cell, at chemical potentials midway between those of the film's equilibria with its two neighbouring solids. In rev-vdW-DF2's tests of this slab with Cl, CO and an adatom, a finer k-mesh than the energies' moved an energy of adsorption by up to 0.01 eV (0.7%), a wider cell (where the site was the same) by 0.010 eV (0.5%), and more held layers by 0.11 eV (5.8%), where the percentages are of those energies' mean size.", "method": "Plane-wave PAW DFT in our DFT code. rev-vdW-DF2 made the structures and vibrations, from starts that learned potentials proposed, and r²SCAN+rVV10, optB88-vdW and RPBE are single points on those structures. optB88-vdW is close kin to rev-vdW-DF2, so their agreement shows little, and RPBE has no dispersion, so it binds large fragments too weakly. A star marks what is adsorbed. Each fragment is alone in its cell on a clean face, where a film that grows is crowded and rough. Energies are electronic, with no zero-point energy unless they say so. The slab is Mo30Si24, with its lowest 21 atoms held, in a cell of 1.01 nm² by 25 Å, with a dipole correction. Its k-mesh is 2×2 shifted for structures and 3×3 for energies, which are extrapolated from a Gaussian smearing of 0.2 eV. Each energy had a search for lower electronic states. rev-vdW-DF2's also tested for a magnet, and the other methods have spin only where it found one. Wavenumbers are with the slab held still, so by the reduced mass the stretch of a bond to one of its atoms is too low, by up to about half where that atom is much the lighter. Reactants and products are each at their lowest found, and apart, from runs that aren't among those timed here. Atoms count as bonded within 1.22 times the sum of their covalent radii plus 0.1 Å, and hollows of different stacking aren't told apart.", "search": "The learned potential PET-MAD began 18 scans and 40 guesses with the bonds half made, and refined the lowest, which it also tried at 24 other places. Another learned potential climbed from 32 copies of the lowest tops. DFT tried 2 of the lowest paths, and a lower one may exist. Moves between sites and conformers are taken to be faster than the step. One calculator jumped between all these structures, which is the likely cause of any warning on its trajectory's energy.", "known_errors": ["Against 15 barriers of small molecules on Ru, Rh, Ir and NiAl, derived from measurements (three are those of functionals that match molecular beams, one of them RPBE), the mean absolute error was 0.41 eV (46% of the mean size) in rev-vdW-DF2, 0.50 (55%) in r²SCAN+rVV10, 0.35 (39%) in optB88-vdW and 0.16 (18%) in RPBE. On average rev-vdW-DF2 put the 7 from the gas 0.56 eV (77%) too low, the 5 splittings on the surface 0.29 eV (31%) too low and the 3 recombinations 0.28 eV (22%) too high. In rev-vdW-DF2, 29 differences between them of over 0.2 eV (0.87 on average) were 58% off, and 86% had the right sign. So rev-vdW-DF2 missed our pass mark (0.2 eV and 25%, with differences under 50% off and 85% right in sign). RPBE met it. Trends between faces are barely tested. No measured case had a halogen, a precursor or a large ligand, or was on Mo or a silicide.", "A random 162 steps were searched again on PET-MAD alone, about three times as hard and from another seed. In rev-vdW-DF2 its top was over 0.1 eV lower (about 14% of a typical barrier) in 24, and that much higher in 11. Only 10 of the lower ones were converged saddles that lead to the products, and those were at most 0.5 eV lower.", "As a test of the program alone, VASP made r²SCAN+rVV10 single points on the same structures for 1099 steps of smaller fragments without spin. Its barriers differed from our DFT code's by a mean 0.004 eV (0.6% of their mean size), and by at most 0.03."], "outcome": "The top is a saddle that was converged on DFT's forces, with a negative curvature along its mode. DFT relaxations from its two sides gave the structures before and after it. Those could stop at 0.05 eV/Å, so either may be a shelf and no true minimum.", "top_above_the_reactants_eV": {"rev-vdW-DF2": 0.49, "r²SCAN+rVV10": 0.54, "optB88-vdW": 0.52, "RPBE": 0.57, "range": "0.08 eV, 15% of their mean size (0.05 eV without RPBE)"}, "reaction_energy_eV": {"rev-vdW-DF2": -0.51, "r²SCAN+rVV10": -0.57, "optB88-vdW": -0.46, "RPBE": -0.41, "range": "0.16 eV, 33% of their mean size (0.11 eV without RPBE)", "signs": "agree"}, "rates": {"about": "By transition-state theory, at kT/h over the highest in free energy of the top and the two sides, with no tunnelling, diffusion or count of equivalent paths. Where two fragments meet, a constant is per site, and is to be multiplied by both coverages. The adsorbate's atoms vibrate harmonically on a rigid slab, with imaginary modes and those under 50 cm⁻¹ raised to that, which understates the entropy of what is loosely bound.", "°C": [200, 300, 400], "forward": {"rev-vdW-DF2_zero_point_change_to_the_top_eV": -0.01, "rev-vdW-DF2_prefactor_over_the_top_at_300_°C_per_s": "3.1e+12", "log10_rate_constant_per_s": {"rev-vdW-DF2": [7.4, 8.3, 8.9], "r²SCAN+rVV10": [6.9, 7.9, 8.6], "optB88-vdW": [7.1, 8.0, 8.7], "RPBE": [6.5, 7.6, 8.3], "range": [0.9, 0.7, 0.6], "range_without_RPBE": [0.5, 0.4, 0.3]}}, "backward": {"rev-vdW-DF2_zero_point_change_to_the_top_eV": -0.01, "rev-vdW-DF2_prefactor_over_the_top_at_300_°C_per_s": "2.5e+12", "log10_rate_constant_per_s": {"rev-vdW-DF2": [1.8, 3.6, 4.9], "r²SCAN+rVV10": [0.6, 2.6, 4.1], "optB88-vdW": [2.0, 3.8, 5.1], "RPBE": [2.1, 3.9, 5.1], "range": [1.5, 1.3, 1.0], "range_without_RPBE": [1.4, 1.2, 1.0]}}}, "in_rev-vdW-DF2": {"apart": {"SiBrCH3*": "Si to 2 Mo", "Br*": "Br to 2 Mo", "SiCH3*": "Si to 2 Mo and 1 Si"}, "along_the_path": {"before": {"eV_against_the_top_on_the_structures_mesh": -0.47, "parting_Si5–Br6_Å": 2.31, "bonded": "Si to 2 Mo"}, "top": {"eV_against_the_top_on_the_structures_mesh": 0.0, "parting_Si5–Br6_Å": 2.75, "bonded": "Si to 2 Mo and 1 Si; Br to 1 Si"}, "after": {"eV_against_the_top_on_the_structures_mesh": -0.96, "parting_Si5–Br6_Å": 4.33, "bonded": "Si to 2 Mo and 1 Si; Br to 2 Mo"}}, "at_the_top": {"bonds_to_the_slab_Å": {"Si5–Mo(s)": [2.46, 2.46], "Si5–Si(s)": [2.84], "Br6–Si(s)": [2.82]}, "own_bonds_Å": {"C1–H2": 1.1, "C1–H3": 1.1, "C1–H4": 1.1, "C1–Si5": 1.88, "Si5–Br6": 2.75}, "bader_charge_e": -0.3, "bader_charges_e": {"C1": -0.71, "H2": 0.04, "H3": 0.03, "H4": 0.04, "Si5": 0.84, "Br6": -0.53}, "work_function_eV": {"clean": 4.92, "with_it": 4.66}, "d_band_centre_of_the_bonded_atoms_when_clean_eV": -0.32, "largest_move_of_a_slab_atom_Å": 0.17, "wavenumbers_cm-1": "89i 48 81 89 117 158 163 229 273 685 741 744 1208 1383 1393 2938 3017 3038", "structure_Å": "C1 0.00 0.00 2.93; H2 0.32 0.93 3.42; H3 0.81 -0.75 3.00; H4 -0.90 -0.39 3.42; Si5 -0.30 0.28 1.09; Br6 -2.28 2.11 1.65; Si(s) -1.67 1.54 -1.05; Mo(s) 1.04 0.94 -0.86; Mo(s) -0.87 -1.11 -0.86"}}, "run_times": ["a search for a fragment's poses with the learned potential PET-MAD (60 atoms): 382 s on 16 vCPUs (AMD EPYC).", "a search for a step's saddles with the learned potential PET-MAD (60 atoms): 749 s on 16 vCPUs (AMD EPYC).", "rev-vdW-DF2 search for a saddle and its ends in our DFT code, with the learned potential PET-MAD choosing the steps (60 atoms): 492 s on 16 vCPUs (Intel Xeon).", "rev-vdW-DF2 relaxation of a slab in our DFT code (54 atoms): 20 s on 16 vCPUs (AMD EPYC).", "rev-vdW-DF2 single point on a slab in our DFT code, with a search for lower electronic states, 3 runs (54 to 60 atoms): 17 to 603 s each on 16 vCPUs (AMD EPYC, Intel Xeon).", "r²SCAN+rVV10 single point on a slab in our DFT code, with a search for lower electronic states, 2 runs (54 to 60 atoms): 51 to 100 s each on 16 vCPUs (AMD EPYC, Intel Xeon).", "optB88-vdW single point on a slab in our DFT code, with a search for lower electronic states, 2 runs (54 to 60 atoms): 38 to 41 s each on 16 vCPUs (Intel Xeon).", "RPBE single point on a slab in our DFT code, with a search for lower electronic states, 2 runs (54 to 60 atoms): 35 to 41 s each on 16 vCPUs (AMD EPYC, Intel Xeon).", "searches for saddles and their ends with a learned potential, and not DFT (60 atoms): 22 s on one shared H100.", "rev-vdW-DF2 force constants of an adsorbate by finite differences in our DFT code (60 atoms): 393 s on 16 vCPUs (AMD EPYC)."]}